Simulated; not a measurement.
{"formula": "LaAl", "space_group": "Cmcm", "property": "relaxed structure and ground state", "method": {"name": "PBE+D3", "program": "dft", "in_general": "The crystal is relaxed with density functional theory in a plane-wave PAW code, using PBE+D3, with spin. That is PBE, a GGA functional, with the D3(BJ) correction for dispersion forces. DFT starts from a learned potential's guess (PET-MAD or PET-OMat) where that lies near the starting structure, and from the starting structure too where the guess goes far. A few collinear magnetic orders are tried wherever a moment survives, and the relaxation keeps the starting symmetry unless such an order lowers it. All this is at 0 K, for perfectly ordered crystals, without zero-point energy, spin–orbit coupling or a Hubbard U."}, "structure": {"cell": {"a": 9.377, "b": 7.668, "c": 5.653}, "sites": [["La", "8g", 0.1786, 0.3353, 0.25], ["Al", "4a", 0, 0, 0], ["Al", "4c", 0, 0.6945, 0.25]], "relaxed_in": "PBE+D3", "starting_structure": "a calculated one from the Materials Project", "before_relaxation": {"space_group": "Cmcm", "cell": {"a": 9.471, "b": 7.795, "c": 5.742}, "sites": [["La", "8g", 0.1774, 0.3357, 0.25], ["Al", "4a", 0, 0, 0], ["Al", "4c", 0, 0.6983, 0.25]]}}, "values": {"volume_Å3_per_atom": 25.41, "density_g_per_cm3": 5.42, "formation_energy_eV_per_atom": -0.405, "band_gap_eV": 0.0, "magnetic_order": "none"}, "notes_on_the_results": {"notes": ["Relaxed LaAl: space group Cmcm, 8 atoms in the primitive cell, 25.41 Å³ per atom, 5.42 g/cm³", "Neighbours: La has 8 Al at 3.20 to 3.56 Å and 5 La (1 at 3.35, 2 at 3.39 and 2 at 3.79 Å). Al1 has 4 Al (2 at 2.74 and 2 at 2.83 Å) and 8 La (4 at 3.38 and 4 at 3.56 Å) [icosahedron]. Al2 has 2 Al at 2.74 Å (62° apart) and 8 La (2 at 3.20, 2 at 3.22 and 4 at 3.29 Å).", "Formation energy: −0.405 eV per atom, from double hcp La (space group P6_3/mmc) and fcc Al (space group Fm-3m).", "Magnetism: no moments. No lower state came from starting with parallel spins.", "Band gap (PBE+D3): none, so it is a metal. The density of states at the Fermi level, averaged over about 0.1 eV, is 0.40 per eV per atom."]}, "run_times": {"this_calculation": ["PBE+D3 single point, 5 runs (8 atoms): from 8 s (180 k-points, light settings) to 19 s (448 k-points) on 4 vCPUs (Intel Xeon), summing to 64 s.", "PBE+D3 relaxation (8 atoms, 180 k-points, 6 steps): 21 s on 4 vCPUs (Intel Xeon).", "PBE+D3 single point with band energies (8 atoms, 240 k-points, bands at 197 k-points): 23 s on 4 vCPUs (Intel Xeon).", "s-dftd3, D3 dispersion energies at several volumes (8 atoms): 1 s on 4 vCPUs (AMD EPYC).", "Together these used 7.3 vCPU-minutes."]}}